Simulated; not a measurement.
{"formula": "Pd6CuGa2", "space_group": "P4_2/mnm", "property": "orbital make-up of the electronic states", "method": {"name": "r²SCAN, with Löwdin's projections of the states", "program": "our DFT code", "known_error": "In our tests on 61 crystals, our DFT code and VASP agreed within 0.05 eV on a centre and 1 point on a share nine times in ten, but another choice of orbitals often changes a share by 10 to 60% of itself, and typically moves a centre by 0.1 eV, or by 0.3 for an early metal's d and 0.7 for a metal's p."}, "notes": ["Our DFT code projects the states on free atoms' orbitals, made orthogonal by Löwdin's method, and our own script averages over energy, so counts and shares are approximate.", "A shell's centre is the mean energy of the middle 80% of its filled states, over all its element's atoms, and its marks are the means around their 10% and 90% points. Its count includes its share of the bonds, so a formally empty shell has one too.", "Energies are from the Fermi level, and states are counted down to −12 eV, or −17 for Ga 4s and Ga 4p. A shell may have gaps between its marks, so its centre is a mean and needn't be a level. Weight in a distant band can pull a mark far out, and the centre too.", "Densities of states are of both spins, and are converged to about 5%, except beside narrow peaks and in dips. Those at the Fermi level are averaged over about 0.1 eV, so beside a steep edge they take in its tail.", "The rest of the states lies in shells that aren't named, such as most elements' outer s, or in no orbital, as between the atoms. Most metals' empty p shells aren't projected on, so their neighbours' counts and shares take in part of that weight."], "structure": {"cell": {"a": 7.903, "c": 4.106}, "sites": [["Pd", "4f", 0.3693, 0.3693, 0], ["Pd", "8i", 0.0236, 0.3236, 0], ["Cu", "2a", 0, 0, 0], ["Ga", "4g", 0.3041, 0.6959, 0]], "relaxed_in": "r²SCAN", "starting_structure": "a calculated one from the Alexandria database"}, "values": {"filled_shells": {"Pd 4d": {"electrons_per_atom": 9.4, "centre_eV": -2.9, "lower_mark_eV": -4.9, "upper_mark_eV": -1.0}, "Cu 3d": {"electrons_per_atom": 9.7, "centre_eV": -2.42, "lower_mark_eV": -4.2, "upper_mark_eV": -1.0}, "Ga 4s": {"electrons_per_atom": 1.2, "centre_eV": -7.12, "lower_mark_eV": -8.6, "upper_mark_eV": -2.0}, "Ga 4p": {"electrons_per_atom": 2.1, "centre_eV": -3.89, "lower_mark_eV": -5.8, "upper_mark_eV": -0.9}}, "states_at_the_fermi_level_per_eV_per_atom": 0.4, "mean_states_per_eV_per_atom_in_ranges_from_the_fermi_level": {"−1.5 to 0 eV": 1.06, "−0.3 to 0 eV": 0.44, "0 to 0.3 eV": 0.33, "0 to 1.5 eV": 0.32}, "shares_at_the_fermi_level_percent": {"Pd 4d": 53, "Ga 4p": 21, "Cu 3d": 6, "Ga 4s": 4, "the rest": 16}, "states_at_the_fermi_level_per_eV_per_atom_of_its_element": {"Pd 4d": 0.32, "Cu 3d": 0.22, "Ga 4s": 0.079, "Ga 4p": 0.37}}, "ground_state": {"method": "r²SCAN", "program": "our DFT code", "energy_above_hull_meV_per_atom": 11, "magnetic_order": "none"}, "notes_on_the_results": {"notes": ["Within 1.5 eV of the Fermi level the density of states, per eV and atom and averaged over about 0.1 eV, is highest (1.75) at the lower end of that range. Within 1.5 eV of the Fermi level it is lowest (0.26) at +0.50 eV."]}, "run_times": {"this_property": ["Our DFT code, r²SCAN single point with density of states (18 atoms, 225 k-points, 1,296-point k-mesh for the density of states): 26 s on 16 vCPUs (AMD EPYC)."]}}